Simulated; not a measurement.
{"film": "Ir", "face": "Ir(100)", "precursor": "IrF6", "co_reactants": ["NH3"], "about": "A calculated cycle of thermal atomic layer deposition (ALD), in growth on one face of the film itself, so it says nothing of nucleation on another material. Its values are calculated, and use a measurement only where they say so. The precursor and the process may never have been tried, and volatility wasn't calculated. * marks an adsorbed species, (g) a gas and (s) a solid. Formulas show which atoms are joined, and no multiple bonds.", "caveat": "In rev-vdW-DF2's tests of this slab with Cl, CO and an adatom, a finer k-mesh than the energies' moved an energy of adsorption by up to 0.009 eV (0.5%), a wider cell (where the site was the same) by 0.02 eV (0.9%), and more held layers by 0.06 eV (3.3%), where the percentages are of those energies' mean size. This face is as it was cut. A real clean Ir(100) takes on a denser, nearly hexagonal top layer, which many adsorbates undo, and which wasn't calculated.", "series": ["Thermal ALD on Ir(100) with NH3, in which the metal's precursor changes", "Thermal ALD on Ir(100) from IrF6, in which the co-reactant changes", "Thermal ALD from IrF6 and NH3, in which the film or its face changes"], "conditions": "IrF6 at 10 Pa for 2 s, then NH3 at 100 Pa for 10 s, each followed by 5 s in vacuum.", "method": {"slab": "The slab was cut from the crystal at rev-vdW-DF2's lattice (a = 3.859 Å), and is 7.7 Å thick, with its lowest 60% of atoms held. In rev-vdW-DF2 its surface energy is 22% above that of the lowest face that was tried, (111).", "dft": "Plane-wave PAW DFT in our DFT code. Each adsorbed fragment and each step was calculated alone on a slab about 11 to 14 Å wide. Learned potentials proposed poses and paths, and rev-vdW-DF2 gave the structures and the adsorbates' harmonic vibrations. r²SCAN+rVV10, optB88-vdW and RPBE are single points on those. optB88-vdW is close kin to rev-vdW-DF2, so their agreement shows little. RPBE has no dispersion, and can leave a molecule unbound on those structures, which acts as a false barrier to its landing, so its kinetics means little for bulky precursors.", "network": "The steps were listed by rule: the loss of each ligand, the scissions of small fragments, chosen transfers of H and of ligands, and the ways to volatile products. A step outside that list may be faster. A metal complex or silane that any of our cycles doses is taken only in the pose in which it lands, even where a step makes it on the face. Some have a form that is lower by 0.2 to about 2 eV, so such a step can be far too slow.", "rates": "Harmonic transition-state theory, on the adsorbates' own modes less a saddle's lowest, with those under 50 cm⁻¹ raised to that, and ideal gases with their full entropy. There's no tunnelling, and equivalent paths count once. Diffusion and a molecule's landing in its adsorbed state are assumed to have no barrier. An atom joins or leaves a solid, with no barrier, as a bare adatom. On a flat face a lone one usually lies well above the solid, so the last ligand may leave more easily at a real step or island. A metal atom can also do so with one of the face's O, as at a kink, and in a further run with one halogen. Either can give etching, which may or may not be real. Where DFT's layers of a compound film's own elements, or of Al or Zn, gather into islands, atoms also pass straight between those and the solids, which can speed etching as well as growth, though a step's values are a lone adatom's. Other atoms first have to leave theirs.", "simulation": "Our own mean-field rate equations, with 15 sites a nm² and nothing fitted to measurements, ran from the clean face for up to 100 cycles. Residues can go on building up for thousands, so even a growth that isn't marked as still changing may later fall, or stop. By-products never return, one with a metal, Si or B but no C or H leaves no faster than its vapour pressure in that functional allows (where it isn't also a reactant, and the calculated solids and 100 Pa of O2 can make it up; RPBE's is often many powers of ten above the others', and can give false etching), and the face keeps its structure. In a cycle, residues stay on top and block the face, and a solid that their chemical potentials favour is only noted. The precursor was also run by itself, on the steps that all its cycles on this face share, and once more with its metal's carbides, nitrides, oxides and phosphides free to grow and one atomic layer of the film within reach. Any carbon of its own can also become graphite, with no barrier, in a third such run, and in no other. In those three its own O, and its N except on a nitride, are crowded as its other fragments are. No other solid has a surface of its own, so the model can miss the growth of an oxide that ends a real window. The cycles ended sooner only where they repeated exactly, or were very slow to integrate. Any others are marked as still changing if their deposit varied by over 5% plus 0.005 atoms a nm² in the last 30, unless they swing. A swing's mean can depend on the time steps. Bare foreign adatoms that are under 1e-20 a site name no solid, unless the face also holds islands of them, or bare carbon chains.", "crowding": "A fragment's binding weakens as in DFT's layers of it, or of one with the same two or more atoms other than H, and steeply beyond the densest, which a small cell can make too sharp for a large ligand. Any other, and NH3, is raised by the layer's spreading pressure times its van der Waals footprint, and if it's volatile by at most its binding. Any attraction in DFT's layers is left out, unless single atoms gather into islands. A gas with a calculated vapour pressure counts as volatile above 1e-4 Pa, a sharp switch that can itself start or stop the growth. Only this cycle's own layers lend their curves, so another cycle on this face may crowd the same fragment differently. A molecule that may lie on top of the layer takes almost no room, so one that evaporates slowly can pile up past a layer. A metal complex's saddle is raised as its reactants are, and any other by the mean of its two sides. There are no hydrogen bonds between unlike species, so NH3 and H2O are hindered too much. In 5678 of our rev-vdW-DF2 calculations of a fragment or a saddle in a layer of another, made after this rule was chosen, the mean rise was 0.52 eV, and 0.80 eV by this rule, whose mean error was 0.50 eV (77% of the rises' mean size). 40% of those layers were of O, CO, Cl or F, and 75% on pure metals. A full layer can jam, since a step's products need their whole size in it, which can give a false lack of growth. Growth can be very sensitive to those sizes: making one residue 7% smaller cut one cycle's a hundredfold, and giving fragments that differ only in H their own sizes, in place of one, moved some onsets by over 200 K, in several functionals alike. The model also assumes that H crowds only H, that bare metal atoms crowd only each other, that a co-reactant's own O, N, halogen, Si, B, Al or Zn species crowd only each other (but for O beside a halide or oxide precursor), and that all the rest crowd each other. In DFT's layers those groups do crowd each other. The assumption stands in for a real layer's defects and for reactions on top of it, so the groups' amounts can add up to more than a real face holds. One further run has a single group."}, "checks_against_measurements": ["This model missed our pass mark against published processes (70% of each outcome right, and temperatures within 50 K, better than guessing their median and 75% in order). So did an earlier version, whose cases guided its changes. It ran at its own doses, on flat faces, and is fitted to no case, but wasn't built blind to any. Growth counted, self-limited or not, at any temperature that the paper tried, unless one foreign solid stayed favoured. The figures are rev-vdW-DF2's. Its new cases are too few for a pass. Of 6 processes that grew the metal, it grew it in 3, but all of those are just old cases with one more dose. In 6 that grew an oxide or a nitride, it grew no metal, but nothing else either. For 7 precursors, its temperatures of decomposition were a mean 219 K from the published ones (42% of the absolute temperature; +162 K with its sign), or 120 K (23%; +40 K) if their carbon can become graphite, against 85 K for guessing their median. Many of the published ones are only upper bounds, and one is disputed. On the old cases, which are no test of the changes, it grew the metal in 19 of the 24 that did (RPBE in 4, and rev-vdW-DF2 in 2 if every adsorbate crowds every other), and wrongly in 3 of the 11 that didn't. It was off by 78 K (16%; +58 K) in 18 lowest reported temperatures of growth, against 47 K for guessing, and by 267 K (50%; +255 K) in 8 of decomposition, or 126 K (24%; +37 K) with graphite, against 86 K. Temperatures outside 50 to 650 °C count as those ends, and without graphite 9 of the 15 precursors didn't decompose below 650 °C. Most of the processes that grew the metal burn the ligands of Ru, Rh or Ir, and none confirms the model's growth from a chloride, or of a silicide or an aluminide.", "The model also missed our pass mark on published processes for Co, Cu, Ni, Pt, W and four nitrides, with no silicide or aluminide among them. They were listed beforehand, but the model was then changed after runs on closely related cycles, and a few weren't calculated. In rev-vdW-DF2 it grew the metal in 13 of 15 that did (7 if every adsorbate crowds every other, and 4 in RPBE), though two of those were only a Cu precursor's own decomposition. The count stayed at 13 until more of nitrogen's steps were added, which made it 14, but that came after these results had been seen, so the gain is no test. It grew the metal in just 2 of 12 more that had been set aside as poorer tests. It grew a conducting nitride in 2 of 10 that did, and only from 450 °C. Of 28 that gave an oxide, another nitride or nothing, it wrongly grew the conductor in 11 (4 with that crowding), and nothing in 14. With O₂ or O₃ as the only co-reactant, all 12 processes of Co, Cu, Ni and W really gave oxides, but it gave the metal in 7. It was off by a mean 122 K (23% of the absolute temperature; +89 K with its sign) in 11 lowest reported temperatures of growth, most of all on the nitrides, against 79 K for guessing their median. In 11 temperatures of decomposition, many only bounds and none on Cu or Ni, it was off by 264 K (51%; +264 K), or 135 K (26%; +84 K) with graphite, against 66 K. Those figures count as 650 °C the 2 that didn't grow below that, and the 7 that didn't decompose (1 with graphite).", "Against the tabulated enthalpies of 26 whole reactions of 12 precursors (halides, carbonyls and RuO₄), for each molecule of precursor, the mean absolute error was 1.57 eV (47% of the mean size) in rev-vdW-DF2, 1.59 (47%) in r²SCAN+rVV10, 1.94 (57%) in optB88-vdW and 1.76 (52%) in RPBE. Every one was too far uphill in every method, so the methods' spread doesn't show this error. VASP repeated three of them in all but RPBE, and was a further 0.05 to 0.36 eV uphill (2% to 13% of the error). In rev-vdW-DF2, 93 differences between them of over 0.3 eV (5.1 on average) were 15% off, and 95% had the right sign. So rev-vdW-DF2 missed our pass mark (0.5 eV and 15%). For 3 that burn two precursors' ligands, the mean absolute error was 5.53 eV (8.9% of the mean size) in rev-vdW-DF2, 4.46 (7.1%) in r²SCAN+rVV10, 5.67 (9.1%) in optB88-vdW and 4.88 (7.8%) in RPBE. So rev-vdW-DF2 missed our pass mark (the same).", "Against 15 barriers of small molecules on Ru, Rh, Ir and NiAl, derived from measurements (three are those of functionals that match molecular beams, one of them RPBE), the mean absolute error was 0.41 eV (46% of the mean size) in rev-vdW-DF2, 0.50 (55%) in r²SCAN+rVV10, 0.35 (39%) in optB88-vdW and 0.16 (18%) in RPBE. On average rev-vdW-DF2 put the 7 from the gas 0.56 eV (77%) too low, the 5 splittings on the surface 0.29 eV (31%) too low and the 3 recombinations 0.28 eV (22%) too high. In rev-vdW-DF2, 29 differences between them of over 0.2 eV (0.87 on average) were 58% off, and 86% had the right sign. So rev-vdW-DF2 missed our pass mark (0.2 eV and 25%, with differences under 50% off and 85% right in sign). RPBE met it. Trends between faces are barely tested. No measured case had a halogen, a precursor or a large ligand, or was on Mo or a silicide.", "Against 9 binding energies of H, O and small molecules on Ru, Rh and Ir, derived from measurements, the mean absolute error was 0.33 eV (29% of the mean size) in rev-vdW-DF2, 0.49 (43%) in r²SCAN+rVV10, 0.33 (29%) in optB88-vdW and 0.29 (25%) in RPBE. In rev-vdW-DF2, all of them were too strong. RPBE's error is mostly that of NH₃ and two alkanes, which it binds too weakly or not at all. In rev-vdW-DF2, 7 differences between them of over 0.2 eV (0.61 on average) were 25% off, and 100% had the right sign. So rev-vdW-DF2 missed our pass mark (0.2 eV and 25%, with differences under 50% off and 85% right in sign). Trends between faces are barely tested. No measured case had a halogen, a precursor or a large ligand, or was on Mo or a compound."], "this_network": {"fragments": 22, "steps": {"with a saddle": 28, "dropped, since a fragment of theirs falls apart by itself": 2, "left out for want of a value": 1}, "layers": 6, "left_out": ["IrF6* + H* → IrF5* + HF*"]}, "how_steps_are_given": "Each functional's list is the reaction energy and the barrier (electronic, in eV), and log10 of the rate constant per second at 200, 300 and 400 °C. All are for the bare face, and count from reactants that lie apart, so crowding changes them. A rate is the constant times each reactant's coverage, and a landing's is for one site at its dose's pressure. The bonds and the prefactor are rev-vdW-DF2's, and the prefactor goes with the electronic barrier at 300 °C. The lists of fastest steps rank only scissions, chosen transfers and desorption, and not additions or most other reverse steps, which may be faster.", "cycle": {"simulation": "rev-vdW-DF2's at 400 °C", "outcome": "etching", "route": "A closed route for one unit of film, which doesn't run at any useful rate. It's pieced together from the commonest steps in any of that simulation's cycles, with a preference for taking up a co-reactant and for ordinary by-products.", "net": {"reaction": "IrF6(g) + 2 NH3(g) → Ir(s) + N2(g) + 6 HF(g)", "electronic energy, and free energy at 200, 300 and 400 °C with each gas at 1 bar, in eV": {"rev-vdW-DF2": [-4.3, -7.21, -7.77, -8.32], "r²SCAN+rVV10": [-3.91, -6.82, -7.38, -7.93], "optB88-vdW": [-4.04, -6.95, -7.51, -8.07], "RPBE": [-4.35, -7.26, -7.82, -8.37]}, "agreement": "The functionals agree on the sign at 300 °C, where they differ by up to 0.44 eV, or 6% of its mean size.", "by_other_methods": {"about": "Enthalpy at 298 K, partly from measurement. The gases and the solid's free atoms are in each method, in Gaussians, with rev-vdW-DF2's vibrations. The atoms condense by their elements' measured enthalpies of sublimation (CRC Handbook, 2000), and a compound forms from its elements in rev-vdW-DF2. It has no spin–orbit coupling, whose lowering of a heavy atom would put deposition further downhill. No rate or simulation uses it. Against the tabulated enthalpies of 12 reductions of gaseous halides and oxides by H₂, the mean absolute error was 0.46 eV (20% of the mean size) in ωB97M-V, 0.55 (23%) in ωB97M(2) and 0.35 (15%) in CCSD(T). So ωB97M-V missed our pass mark (0.5 eV and 15%). On the 26 reactions by which the slabs' methods were checked, the mean absolute error was 0.72 eV (21% of the mean size) in ωB97M-V, 0.85 (25%) in ωB97M(2) and 0.32 (9.4%) in CCSD(T). On the 3 that burn ligands, the mean absolute error was 1.68 eV (2.7% of the mean size) in ωB97M-V, 1.68 (2.7%) in ωB97M(2) and 0.32 (2.1%) in CCSD(T) (on the 1 that gave a value). No scored case had Rh or Ir.", "enthalpy_at_25_°C_eV": {"CCSD(T)": -6.92, "ωB97M-V": -6.31, "ωB97M(2)": -6.04}}}, "doses": [{"dose": "IrF6", "sum": "IrF6(g) → Ir(s) + 6 F*", "steps": [{"step": "IrF6(g) → IrF6*", "rev-vdW-DF2": [-2.39, 0.0, 3.7, 3.6, 3.6], "r²SCAN+rVV10": [-2.87, 0.0, 3.7, 3.6, 3.6], "optB88-vdW": [-2.58, 0.0, 3.7, 3.6, 3.6], "RPBE": [-1.04, 0.0, 3.7, 3.6, 3.6]}, {"step": "IrF6* → IrF5* + F*", "rev-vdW-DF2": [-1.43, 0.07, 12.2, 12.3, 12.4], "r²SCAN+rVV10": [-1.65, 0.1, 11.9, 12.0, 12.2], "optB88-vdW": [-1.35, 0.07, 12.2, 12.3, 12.4], "RPBE": [-1.24, 0.04, 12.5, 12.5, 12.6], "bonds_at_the_saddle": "Ir–F 2.50 Å", "log10_prefactor": 12.9}, {"step": "IrF5* → IrF4* + F*", "rev-vdW-DF2": [-0.4, 0.45, 8.5, 9.3, 9.9], "r²SCAN+rVV10": [-0.47, 0.59, 7.0, 8.1, 8.9], "optB88-vdW": [-0.51, 0.36, 9.5, 10.1, 10.6], "RPBE": [-0.29, 0.39, 9.1, 9.8, 10.3], "bonds_at_the_saddle": "Ir–F 2.64 Å", "log10_prefactor": 13.3}, {"step": "IrF4* → IrF3* + F*", "rev-vdW-DF2": [-0.75, 0.26, 10.3, 10.8, 11.2], "r²SCAN+rVV10": [-0.73, 0.4, 8.9, 9.7, 10.2], "optB88-vdW": [-0.62, 0.35, 9.4, 10.1, 10.5], "RPBE": [-0.85, 0.17, 11.4, 11.7, 11.9], "bonds_at_the_saddle": "Ir–F 2.15 Å", "log10_prefactor": 13.1}, {"step": "IrF3* → IrF2* + F*", "note": "In DFT further bonds parted beyond its top.", "rev-vdW-DF2": [-0.53, 9.7, 10.4, 10.8], "r²SCAN+rVV10": [-0.45, 0.48, 8.6, 9.5, 10.1], "optB88-vdW": [-0.54, 9.7, 10.4, 10.9], "RPBE": [-0.62, 0.35, 10.0, 10.6, 11.0], "bonds_at_the_saddle": "Ir–F 2.45 Å", "log10_prefactor": 13.7}, {"step": "IrF2* → IrF* + F*", "rev-vdW-DF2": [-0.67, 0.12, 11.1, 11.3, 11.5], "r²SCAN+rVV10": [-0.83, 0.1, 11.4, 11.5, 11.7], "optB88-vdW": [-0.67, 0.12, 11.1, 11.3, 11.5], "RPBE": [-0.55, 0.15, 10.8, 11.1, 11.3], "bonds_at_the_saddle": "Ir–F 2.03 Å", "log10_prefactor": 12.4}, {"step": "IrF* → Ir* + F*", "rev-vdW-DF2": [1.03, 1.42, -2.4, 0.2, 2.1], "r²SCAN+rVV10": [0.99, 1.44, -2.6, 0.1, 2.0], "optB88-vdW": [0.97, 1.36, -1.8, 0.7, 2.5], "RPBE": [1.21, 1.56, -3.8, -1.0, 1.1], "bonds_at_the_saddle": "Ir–F 2.73 Å", "log10_prefactor": 12.7}, {"step": "Ir* → Ir(s)", "reaction_energy_eV": {"rev-vdW-DF2": -0.85, "r²SCAN+rVV10": -0.91, "optB88-vdW": -0.74, "RPBE": -0.7}}]}, {"dose": "NH3", "sum": "2 NH3(g) + 6 F* → N2(g) + 6 HF(g)", "steps": [{"step": "NH3(g) → NH3*", "times": "2", "rev-vdW-DF2": [-1.39, 0.0, 5.3, 5.2, 5.2], "r²SCAN+rVV10": [-1.55, 0.0, 5.3, 5.2, 5.2], "optB88-vdW": [-1.37, 0.0, 5.3, 5.2, 5.2], "RPBE": [-0.86, 0.0, 5.3, 5.2, 5.2]}, {"step": "NH3* → NH2* + H*", "times": "2", "rev-vdW-DF2": [-0.35, 1.06, 2.3, 4.0, 5.2], "r²SCAN+rVV10": [-0.46, 1.04, 2.5, 4.2, 5.3], "optB88-vdW": [-0.31, 1.11, 1.7, 3.5, 4.8], "RPBE": [-0.19, 1.21, 0.7, 2.7, 4.1], "bonds_at_the_saddle": "N–H 1.37 Å", "log10_prefactor": 13.3}, {"step": "NH2* → NH* + H*", "times": "2", "rev-vdW-DF2": [0.17, 1.25, 2.4, 4.4, 5.7], "r²SCAN+rVV10": [0.1, 1.32, 1.7, 3.7, 5.2], "optB88-vdW": [0.24, 1.3, 1.8, 3.9, 5.3], "RPBE": [0.3, 1.34, 1.5, 3.6, 5.1], "bonds_at_the_saddle": "N–H 1.49 Å", "log10_prefactor": 15.3}, {"step": "NH* → H* + N*", "rev-vdW-DF2": [0.27, 1.15, 2.8, 4.6, 5.9], "r²SCAN+rVV10": [0.26, 1.22, 2.0, 4.0, 5.4], "optB88-vdW": [0.3, 1.16, 2.7, 4.5, 5.8], "RPBE": [0.26, 1.09, 3.4, 5.1, 6.3], "bonds_at_the_saddle": "N–H 1.43 Å", "log10_prefactor": 14.7}, {"step": "NH* + N* → NHN*", "rev-vdW-DF2": [0.89, 2.7, 4.4, 5.5], "r²SCAN+rVV10": [0.46, 1.02, 1.3, 3.2, 4.6], "optB88-vdW": [0.34, 0.81, 3.6, 5.1, 6.2], "RPBE": [0.32, 0.82, 3.5, 5.0, 6.1], "bonds_at_the_saddle": "N–N 1.95 Å", "log10_prefactor": 12.2}, {"step": "NHN* → N2* + H*", "rev-vdW-DF2": [-0.4, 0.96, 4.7, 6.2, 7.3], "r²SCAN+rVV10": [-0.46, 0.98, 4.5, 6.0, 7.2], "optB88-vdW": [-0.48, 0.99, 4.4, 6.0, 7.1], "RPBE": [-0.79, 0.98, 4.4, 6.0, 7.1], "bonds_at_the_saddle": "N–H 1.41 Å", "log10_prefactor": 14.7}, {"step": "N2* → N2(g)", "rev-vdW-DF2": [0.7, 0.7, 8.5, 9.6, 10.4], "r²SCAN+rVV10": [0.82, 0.82, 7.2, 8.5, 9.5], "optB88-vdW": [0.68, 0.68, 8.6, 9.7, 10.5], "RPBE": [0.28, 0.28, 12.9, 13.1, 13.1], "log10_prefactor": 15.7}, {"step": "F* + H* → HF*", "times": "6", "rev-vdW-DF2": [0.46, 0.9, 4.2, 5.8, 7.0], "r²SCAN+rVV10": [0.71, 1.11, 1.9, 3.9, 5.4], "optB88-vdW": [0.47, 0.92, 4.0, 5.6, 6.8], "RPBE": [0.15, 0.82, 5.1, 6.5, 7.6], "bonds_at_the_saddle": "F–H 1.29 Å", "log10_prefactor": 13.7}, {"step": "HF* → HF(g)", "times": "6", "rev-vdW-DF2": [0.18, 0.18, 11.1, 11.3, 11.4], "r²SCAN+rVV10": [0.25, 0.25, 10.4, 10.7, 10.9], "optB88-vdW": [0.2, 0.2, 10.9, 11.1, 11.3], "RPBE": [0.04, 0.04, 12.6, 12.5, 12.5], "log10_prefactor": 12.9}]}]}, "competing_reactions": {"fastest_steps_of_each_reactant_and_ligand": {"IrF6*": [{"step": "IrF6* → IrF5* + F*", "values": "as above"}, {"step": "IrF6* → IrF6(g)", "rev-vdW-DF2": [2.39, 2.39, -8.7, -4.4, -1.4], "r²SCAN+rVV10": [2.87, 2.87, -13.8, -8.6, -5.0], "optB88-vdW": [2.58, 2.58, -10.7, -6.1, -2.8], "RPBE": [1.04, 1.04, 5.7, 7.5, 8.7], "log10_prefactor": 16.6}], "NH3*": [{"step": "NH3* + NH* → 2 NH2*", "rev-vdW-DF2": [-0.52, 0.59, 6.5, 7.3, 8.0], "r²SCAN+rVV10": [-0.56, 0.65, 5.8, 6.8, 7.5], "optB88-vdW": [-0.54, 0.57, 6.7, 7.5, 8.1], "RPBE": [-0.48, 0.56, 6.8, 7.6, 8.2], "bonds_at_the_saddle": "N–H 1.29 Å, N–H 1.31 Å", "log10_prefactor": 12.5}, {"step": "NH3* + N* → NH2* + NH*", "rev-vdW-DF2": [-0.62, 0.72, 5.0, 6.1, 6.8], "r²SCAN+rVV10": [-0.72, 0.77, 4.5, 5.6, 6.5], "optB88-vdW": [-0.61, 0.68, 5.4, 6.4, 7.1], "RPBE": [-0.44, 0.75, 4.7, 5.8, 6.6], "bonds_at_the_saddle": "N–H 1.16 Å, N–H 1.50 Å", "log10_prefactor": 12.4}, {"step": "NH3* + F* → NH2* + HF*", "rev-vdW-DF2": [0.11, 0.81, 4.5, 5.8, 6.7], "r²SCAN+rVV10": [0.25, 0.91, 3.4, 4.9, 5.9], "optB88-vdW": [0.16, 0.84, 4.1, 5.5, 6.5], "RPBE": [-0.03, 0.83, 4.3, 5.6, 6.6], "bonds_at_the_saddle": "N–H 1.51 Å, H–F 1.04 Å", "log10_prefactor": 12.9}, {"step": "NH3* → NH2* + H*", "values": "as above"}, {"step": "NH3* → NH3(g)", "rev-vdW-DF2": [1.39, 1.39, 1.6, 4.0, 5.6], "r²SCAN+rVV10": [1.55, 1.55, -0.1, 2.5, 4.3], "optB88-vdW": [1.37, 1.37, 1.8, 4.1, 5.7], "RPBE": [0.86, 0.86, 7.3, 8.6, 9.6], "log10_prefactor": 16.2}]}, "the_precursor_alone": {"about": "One dose and purge of the precursor on the clean face at 400 °C, in rev-vdW-DF2's simulation.", "gases_given_off_less_taken_up_per_nm2": {"IrF4(g)": 8.5, "IrF6(g)": -7.2, "IrF5(g)": 0.0093}, "left_on_each_nm2": {"F*": 6.5, "IrF*": 2.6, "IrF2*": 0.22}, "one_of_its_routes": "IrF6(g) → IrF4(g) + 2 F*", "steps": [{"step": "IrF6(g) → IrF6*", "values": "as above"}, {"step": "IrF6* → IrF5* + F*", "values": "as above"}, {"step": "IrF5* → IrF4* + F*", "values": "as above"}, {"step": "IrF4* → IrF4(g)", "rev-vdW-DF2": [3.02, 3.02, -14.1, -8.7, -4.9], "r²SCAN+rVV10": [3.37, 3.37, -17.9, -11.8, -7.5], "optB88-vdW": [3.15, 3.15, -15.5, -9.8, -5.8], "RPBE": [1.59, 1.59, 1.0, 3.9, 5.8], "log10_prefactor": 17.9}]}, "by_thermodynamics": {"about": "Each reactant's most favourable overall reaction by itself or with the film, whatever its rate, among the calculated solids and this network's gases, by rev-vdW-DF2's free energy at 300 °C.", "IrF6": "none", "NH3": {"reaction": "NH3(g) → 3/2 H2(g) + 1/2 N2(g)", "electronic energy, and free energy at 200, 300 and 400 °C with each gas at 1 bar, in eV": {"rev-vdW-DF2": [0.84, -0.01, -0.12, -0.24], "r²SCAN+rVV10": [0.99, 0.14, 0.03, -0.09], "optB88-vdW": [0.77, -0.08, -0.19, -0.31], "RPBE": [0.8, -0.05, -0.16, -0.28]}, "agreement": "The functionals disagree on the sign at 300 °C, where they differ by up to 0.22 eV, or 176% of its mean size."}}, "decomposition_in_the_gas": {"method": "Single points in Gaussian bases in our DFT code, on PBE0-D3(BJ) structures, for the single steps that a search with the learned potential OrbMol-v2 found likeliest. Saddles have transition-state theory's rates, and bonds that break without one a ceiling, from rejoining at every collision. The rates are for 10 Pa of the vapour in 100 Pa of N2, and are forward ones alone, so less is lost where the products rejoin. Surfaces, chains and routes of several steps aren't counted, and can be far faster. Against 5 measured rates of silanes' and aluminium alkyls' eliminations at high pressure, the rates were off by a mean factor of 18.1 in ωB97M-V, 19.8 in PBE0-D3(BJ) and 86.0 in r²SCAN-D4. As free-energy barriers, in ωB97M-V, 8 differences between them of over 0.2 eV (0.68 on average) were 29% off, and 100% had the right sign. So ωB97M-V missed our pass mark (tenfold, with differences under 50% off and 85% right in sign). No transition metal's rate was checked, nor the slowing at low pressure. These rates aren't in the simulation.", "IrF6": {"fastest_at_400_°C": "IrF6 → IrF5 + F", "log10 of a ceiling on the calculated channels' forward rate per second at 200, 300 and 400 °C": {"ωB97M-V": [-12.5, -7.4, -4.0], "PBE0-D3(BJ)": [-14.9, -9.2, -5.4], "r²SCAN-D4": [-21.1, -14.2, -9.4], "ωB97M(2)": [-13.8, -8.3, -4.7], "CCSD(T)": [-13.4, -8.0, -4.5]}}, "NH3": {"fastest_at_400_°C": "NH3 → NH2 + H", "log10 of a ceiling on the calculated channels' forward rate per second at 200, 300 and 400 °C": {"ωB97M-V": [-38.2, -29.6, -23.6], "PBE0-D3(BJ)": [-36.8, -28.6, -22.7], "r²SCAN-D4": [-36.3, -28.1, -22.3], "ωB97M(2)": [-38.4, -29.8, -23.8], "CCSD(T)": [-37.9, -29.4, -23.5]}}}}, "simulated_growth": {"about": "Simulated every 25 °C. Growth is the metal's atoms a nm² in the last cycle, and counts from 0.15. It's unlimited, as in chemical vapour deposition, if it's over 30 or if a dose of the precursor by itself still deposits over a quarter as much after 200 to 1,900 s of it, on the shared steps, which lack any traps or routes that this cycle's add. That deposit may then still be changing, by tenfold or more. What one reactant deposits otherwise is named at about that share, and etching is a net loss of the metal. Such rates assume an endless supply of gas. Self-limited growth needn't be saturated, since the cycle may clear the residues that stop a reactant by itself. A window is where growth is self-limited, the metal's share of the deposit is within 9 at.% of the film's, the precursor doesn't go on depositing with its residues, and no foreign solid is named. One is named only if it's favoured at the end of every dose (in unlimited growth, of the precursor's), among the elements and the incomplete set of compounds, nearly all binary, that were calculated. The face also has to hold over one atom a nm² of each of its foreign elements, even if only in whole ligands, so a solid may be favoured within a window too. Of several, the one that gains most for each of its atoms is named, though another may be more stable. All four functionals put every checked deposition from a halide, a carbonyl or RuO4 too far uphill, by about half of its enthalpy's mean size, so a lack of growth, or etching, may be false even where they agree.", "doubt": "IrF4 leaves as fast as its vapour pressure in the model allows at 50 °C in r²SCAN+rVV10; 50 °C in optB88-vdW. That rate is an upper bound, and the pressure can be several powers of ten off, so any etching, onset or end of growth there is unsure. Whether the film grows up to 400 °C in rev-vdW-DF2 is reversed if a metal atom can join or leave the film with one halogen, as at a kink.", "rev-vdW-DF2": {"outcomes": {"50 to 325 °C": "no growth of Ir", "350 to 650 °C": "etching"}, "°C": [100, 150, 200, 250, 300, 350, 400], "Ir in a cycle": [0, 0, 0, 0, 0, -0.53, -1.2], "Ir from the precursor alone": [0, 0, 0, 0, 0, -2.0, -3.8], "at_325_°C_where_the_cycles_give_no_growth": {"left_on_each_nm2": {}}}, "r²SCAN+rVV10": {"outcomes": {"50 to 400 °C": "no growth of Ir", "425 to 650 °C": "etching"}, "°C": [100, 150, 200, 250, 300, 350, 400], "Ir in a cycle": [0, 0, -0.0052, 0, 0, 0, -0.032], "Ir from the precursor alone": [0, 0, 0, 0, 0, 0, 0], "at_400_°C_where_the_cycles_give_no_growth": {"left_on_each_nm2": {}}}, "optB88-vdW": {"outcomes": {"50 to 325 °C": "no growth of Ir", "350 to 650 °C": "etching"}, "°C": [100, 150, 200, 250, 300, 350, 400], "Ir in a cycle": [-0.042, -0.074, -0.11, -0.008, -0.046, -1.3, -2.6], "Ir from the precursor alone": [0, 0, 0, 0, 0, -4.0, -5.4], "at_325_°C_where_the_cycles_give_no_growth": {"left_on_each_nm2": {}}}, "RPBE": {"outcomes": {"50 to 75 °C": "no growth of Ir", "100 to 650 °C": "etching"}, "°C": [100, 150, 200, 250, 300, 350, 400], "Ir in a cycle": [-0.17, -2.7, -12, -22, -12, -10, -11], "Ir from the precursor alone": [0, -2.6, -12, -21, -12, -11, -12], "at_75_°C_where_the_cycles_give_no_growth": {"left_on_each_nm2": {"H*": 0.84, "NH2*": 0.73, "N*": 0.4, "NH*": 0.32}}}, "rev-vdW-DF2, if every adsorbate crowds every other": {"50 to 325 °C": "no growth of Ir", "350 to 650 °C": "etching"}, "rev-vdW-DF2, if a metal atom can join or leave the film with one halogen, as at a kink": {"50 to 125 °C": "self-limited growth", "150 to 650 °C": "etching"}}, "one_simulated_cycle": {"about": "Cycle 3 of rev-vdW-DF2's simulation at 400 °C, on each nm². Only the largest amounts are given.", "doses": [{"dose": "IrF6", "gases_given_off_less_taken_up": {"IrF4(g)": 8.5, "IrF6(g)": -7.2, "IrF5(g)": 0.0093}, "left_after_its_purge": {"F*": 6.5, "IrF*": 2.6, "IrF2*": 0.22}}, {"dose": "NH3", "gases_given_off_less_taken_up": {"H2(g)": 11000000, "NH3(g)": -7200000, "N2(g)": 3600000, "HF(g)": 9.6}, "left_after_its_purge": {}}]}, "simulated_window_up_to_400_°C": {"rev-vdW-DF2": "none", "r²SCAN+rVV10": "none", "optB88-vdW": "none", "RPBE": "none", "agreement": "No functional has one.", "rev-vdW-DF2, if every adsorbate crowds every other": "none", "rev-vdW-DF2, if the steps whose tops weren't found have no barrier": "none", "rev-vdW-DF2, if a metal atom can join or leave the film with one halogen, as at a kink": "50 to 125 °C"}}